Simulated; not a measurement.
{"formula": "Cs2Hg3CdF12", "space_group": "R-3m", "property": "Bader charges", "method": {"name": "r²SCAN, with Bader's analysis of the density", "program": "our DFT code", "known_error": "In our tests on over 100 crystals, our DFT code's and VASP's mean charges of an element differed by 0.01 e in the median, and by about 0.3 e at most, in perchlorates, where our DFT code's match a calculation with all the electrons."}, "notes": ["A Bader charge is not an oxidation state: in a salt it's usually smaller, and in an alloy it also counts how the atoms share the space.", "Our own script averages the atoms' charges, and gives any maximum of the density on a bond between two like atoms of a non-metal or metalloid to those atoms.", "Electrons between the atoms, as in an electride, count as an atom's unless the density has a maximum there.", "The values leave out spin–orbit coupling.", "The remaining notes are on the crystal's structure and ground state.", "Without a U, r²SCAN can turn an insulating oxide or halide with moments into a metal.", "r²SCAN can give a metal moments that are too large, or that the real one lacks, and can choose the wrong order."], "caution": "The crystal's structure or ground state is in some doubt; see the notes after the results.", "structure": {"cell": {"a": 8.209, "c": 19.265}, "sites": [["Cs", "6c", 0, 0, 0.3438], ["Hg", "9d", 0.5, 0, 0.5], ["Cd", "3a", 0, 0, 0], ["F", "18h", 0.1258, 0.8742, 0.1983], ["F", "18h", 0.1331, 0.8669, 0.9424]], "relaxed_in": "r²SCAN", "starting_structure": "a calculated one from the Alexandria database"}, "values": {"mean_charges_e": {"Cs": 0.95, "Hg": 1.51, "Cd": 1.55, "F": -0.67}, "mean_basin_volumes_Å3": {"Cs": 41.2, "Hg": 16.8, "Cd": 14.2, "F": 16.9}}, "ground_state": {"method": "r²SCAN", "program": "our DFT code", "energy_above_hull_meV_per_atom": 59, "magnetic_order": "antiferromagnetic", "kind_of_order_is_decided_in_this_method": false}, "notes_on_the_results": {"notes": ["The basins leave out 7% of the cell, where the density is under 0.001 electrons per bohr³.", "The remaining notes are on the crystal's structure and ground state.", "The magnetic order is undecided, since the lowest states are too close to rank with confidence.", "The ground state's Fermi level lies about 0.5 eV below a gap of about 2.4 eV, with 4 holes between them for every 36 atoms."]}, "run_times": {"this_property": ["Our DFT code, r²SCAN single point with Bader charges (36 atoms, 200 k-points, spin-polarised): 99 s on 16 vCPUs (Intel Xeon)."]}}